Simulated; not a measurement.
{"molecule": "ZnMe(iBu)", "what": "The cross section and rate for the ionisation of isobutyl(methyl)zinc by electrons, with its polarisability, in the gas", "formula": "C5H12Zn", "ligands": {"Me": "methyl", "iBu": "isobutyl"}, "about": "Each species is calculated as one molecule in vacuum, in its lowest form found. Molecules are chosen to fill series, and some have never been made.", "series": ["The ions of MMe(iBu), in the gas", "The ions of ZnMeX, in the gas"], "method": {"structure": "The lowest form found of the neutral, a singlet, from starts that the learned potential OrbMol-v2 proposed. It was relaxed in ωB97X-D3(BJ), in PySCF.", "cross_section": "The binary-encounter-Bethe (BEB) model of Kim and Rudd (Phys. Rev. A 50, 3954), a formula with no fitted constant, on the binding and kinetic energies of Hartree–Fock orbitals from PySCF 2.15.1. Those are in def2-TZVP. The level with the largest share (100%) of the orbital that ωB97X-D3(BJ)'s ion lacks is moved to ωB97M-V's vertical ionisation energy, as is any that lies above that, and the others keep Hartree–Fock's energies, which are often too deep. The rates depend strongly on those levels, so they're rougher than the peak. It's the total over all the ions that a collision gives, but leaves out excitation followed by autoionisation. Orbitals of like energies are listed together. Atoms beyond Ne have that basis uncontracted, and SBKJC core potentials, after Huo and Kim (Chem. Phys. Lett. 319, 576). Ionisation from those cores is left out.", "on_G₀W₀'s_levels": "The same sum, on ωB97X-D3(BJ)'s orbitals in that basis, with their binding energies from PySCF's G₀W₀ (density-fitted, by analytic continuation), and with no level moved. Each estimates a band of the photoelectron spectrum, without spin–orbit coupling, though beyond about 20 eV a real band often breaks up into satellites. Levels that DFT puts deeper than 40 eV only keep DFT's energies, and are marked so. A level's make-up is Löwdin's, in the free atoms' orbitals.", "dipole_and_polarisability": "ωB97M-V without its VV10 term, in PySCF, with all electrons in x2c-TZVPPall and diffuse functions. The polarisability is the electronic part alone, from the dipole in small static fields."}, "checks_against_measurements": ["On 13 measured peak cross sections of main-group molecules (etchants, CO2 and halides of Si, Ga, Ge and Sn), BEB on Hartree–Fock's levels is off by a mean of 1.54 Å² (20.6%), and it misses the limits that were set beforehand (20% in values, 50% in their differences, and 85% of those with the right sign). Its mean signed error is -9.8%, and its largest is 3.71 Å². Its differences between related molecules are 38% off, and 10 of the 11 that are clearly not zero have the right sign. On those 13, BEB on G₀W₀'s levels is off by 22.7%, and misses the limits too. On 7 more (alcohols, oxides of nitrogen and C2H2), which are too few to judge, the two are off by 12.5% and 20.6%, or 16.1% and 19.5% with a rough value for SiMe4.", "The rates, and the cross sections away from the peak, aren't checked.", "On 240 measured photoelectron bands up to 20 eV, of 50 small closed-shell molecules with no metal (matched in order), G₀W₀ is off by a mean of 0.24 eV (1.6%) and at most 1.0 eV, which passes the limit of 3% that was set beforehand. On 58 measured first bands of closed shells, many with heavy atoms, G₀W₀ is off by a mean of 0.15 eV (1.3%) and at most 0.5 eV, which passes the limit of 3% that was set beforehand. Radicals' aren't checked.", "On 16 measured polarisabilities (of hydrides, halides, three metallocenes and OsO4), ωB97M-V is off by a mean of 0.31 Å³ (3.6%), which passes the limit of 6% that was set beforehand, as do its trends. It had no case like this one, so this counts as unchecked."], "vertical_ionisation_energy_eV": {"ωB97M-V": 8.91, "PBE0-D3(BJ)": 8.65, "r²SCAN-D4": 8.55, "B2GP-PLYP-D3(BJ)": 8.82, "CCSD(T)": 8.93}, "Hartree–Fock_orbitals_[binding_eV,kinetic_eV,electrons]": [[9.4, 31.8, 2, "moved to the ionisation energy"], [11.4, 32.6, 2], [12.4, 34.8, 4], [13.0, 30.6, 2], [13.6, 29.8, 2], [14.1, 28.3, 4], [14.5, 26.7, 2], [15.8, 27.1, 4], [16.9, 26.6, 2], [20.0, 129.0, 2], [20.8, 189.1, 2], [21.1, 294.4, 8], [24.3, 34.0, 2], [24.6, 48.6, 2], [25.1, 34.8, 2], [29.1, 34.7, 2], [105.6, 151.2, 6], [157.9, 79.2, 2], [304.9, 435.9, 10]], "BEB_cross_section_Å²": {"10 eV": 0.191, "12 eV": 0.604, "15 eV": 2.12, "20 eV": 5.76, "30 eV": 11.1, "50 eV": 15.6, "70 eV": 16.6, "100 eV": 16.2, "200 eV": 13.1, "500 eV": 7.98, "1000 eV": 4.95}, "its_peak": {"eV": 76, "Å²": 16.6}, "BEB_rate_coefficient_for_Maxwellian_electrons_m³_per_s": {"kT = 2 eV": {"value": 3.9e-16, "with_the_methods'_highest_and_lowest_ionisation_energies": [3.9e-16, 4.6e-16]}, "kT = 3 eV": {"value": 3.1e-15, "with_the_methods'_highest_and_lowest_ionisation_energies": [3.1e-15, 3.4e-15]}, "kT = 5 eV": {"value": 2.1e-14, "with_the_methods'_highest_and_lowest_ionisation_energies": [2.1e-14, 2.2e-14]}, "kT = 10 eV": {"value": 1.1e-13, "with_the_methods'_highest_and_lowest_ionisation_energies": [1.1e-13, 1.1e-13]}}, "on_G₀W₀'s_levels": {"G₀W₀_levels_[binding_eV,kinetic_eV,electrons,make-up]": [[9.0, 33.0, 2, "82% C 2p"], [11.0, 40.0, 2, "56% C 2p, 29% Zn 4s"], [11.6, 36.8, 4, "73% C 2p, 22% H 1s"], [12.3, 34.9, 2, "58% C 2p, 36% H 1s"], [12.8, 34.2, 2, "56% C 2p, 41% H 1s"], [13.4, 37.3, 4, "56% C 2p, 38% H 1s"], [13.7, 27.6, 2, "59% C 2p, 38% H 1s"], [14.7, 36.8, 2, "67% C 2p, 26% H 1s"], [14.8, 32.5, 2, "63% C 2p, 29% H 1s"], [15.6, 67.0, 2, "58% C 2p, 22% H 1s"], [16.4, 259.4, 6, "85% Zn 3d"], [16.5, 303.4, 4, "100% Zn 3d"], [18.4, 41.0, 2, "34% C 2p, 31% H 1s"], [21.4, 34.7, 2, "52% C 2s, 36% H 1s"], [21.6, 40.1, 2, "49% C 2s, 33% H 1s"], [22.3, 35.6, 2, "48% C 2s, 34% H 1s"], [25.2, 35.3, 2, "65% C 2s, 22% H 1s"], [90.0, 150.6, 6, "100% Zn 3p", "DFT's"], [137.3, 78.8, 2, "99% Zn 3s", "DFT's"], [279.0, 435.5, 10, "99% C 1s", "DFT's"]], "BEB_cross_section_Å²": {"10 eV": 0.16, "12 eV": 0.65, "15 eV": 2.55, "20 eV": 6.54, "30 eV": 12.3, "50 eV": 17.0, "70 eV": 18.1, "100 eV": 17.8, "200 eV": 14.5, "500 eV": 8.86, "1000 eV": 5.51}, "its_peak": {"eV": 76, "Å²": 18.2}, "BEB_rate_coefficient_for_Maxwellian_electrons_m³_per_s": {"kT = 2 eV": 4.3e-16, "kT = 3 eV": 3.6e-15, "kT = 5 eV": 2.4e-14, "kT = 10 eV": 1.2e-13}, "agreement": "Its first level, at 9.04 eV, is 1% above ωB97M-V's vertical ionisation energy. Its peak is 9% above that on Hartree–Fock's levels, and its rate at kT = 3 eV is 13% above theirs."}, "in_ωB97M-V": {"dipole_moment_D": 0.43, "mean_polarisability_Å³": 13.4}, "atoms_in_ωB97X-D3(BJ)_Å": "Zn 0.000 0.000 0.000; C -0.322 0.060 1.918; H -1.268 0.577 2.154; H 0.486 0.592 2.447; H -0.386 -0.955 2.346; C -0.283 -2.505 -2.162; C 0.785 -1.439 -2.420; C 2.115 -1.842 -1.776; C 0.324 -0.056 -1.929; H -0.458 -2.632 -1.076; H 0.014 -3.488 -2.563; H -1.245 -2.227 -2.622; H 0.949 -1.396 -3.514; H 2.483 -2.805 -2.166; H 2.893 -1.083 -1.957; H 2.004 -1.951 -0.681; H -0.599 0.242 -2.460; H 1.080 0.707 -2.192", "run_times": ["ωB97X-D3(BJ) relaxations of a neutral species, with its vibrations, and its single points in four functionals and with spin–orbit coupling, and its ions at that structure, its Hartree–Fock orbitals and its dipole in small fields, in PySCF (18 atoms): 516 s on 8 vCPUs (AMD EPYC).", "ωB97X-D3(BJ) single points of a neutral and its cation, with the neutral's Hartree–Fock orbitals and G0W0 levels, in PySCF (18 atoms): 161 s on 4 vCPUs (Intel Xeon)."]}